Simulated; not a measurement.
{"material": "amorphous As₂₈Sb₂₃Se₂₅Te₂₄", "family": "infrared chalcogenide glasses", "design": {"base": "As", "second": "Se", "second_percent": 25, "third": "Sb", "third_percent": 23, "fourth": "Te", "fourth_percent": 24}, "nominal_atomic_percent": {"As": 28.0, "Sb": 23.0, "Se": 25.0, "Te": 24.0}, "method": "One cell of this glass, which learned potentials quenched from the melt and DFT then relaxed. One cell's values scatter about the glass's. The melts were cooled under a load, which was chosen to bring six trial glasses near their measured densities. So fast a quench leaves more disorder than a real glass has, and the composition may really crystallise or unmix. VASP then calculated the cells in r²SCAN+rVV10 at one k-point, without spin. A cell counts as relaxed if no force is over 0.15 eV/Å. A learned potential proposes how the ions follow a strain or a field, and directions in which it slides are pinned. That can leave one cell's modulus a fifth too high. The moduli are Voigt's averages, an upper bound. Neighbours are counted within 0.4 Å of the sum of their covalent radii but not across four-membered rings, and their means are over the atoms. The mean bond length averages each kind of bond's median. The formation energy is from the elements' crystals and molecules, whose runs had their own cutoff and k-meshes, with no correction. The electrons' responses are plain r²SCAN's. The spectrum is of independent electrons on a finer mesh, with the empty bands raised by HSE06's shift. Tauc's line is fitted where α is 100,000 to 400,000 per cm. The index is at 1550 nm, from that spectrum alone. The index leaves out the defects' absorption, below the Tauc gap or under 0.25 eV in r²SCAN. A nearly gapless cell's index can be a fifth from the others'.", "check_against_measurements": {"summary": "Against measurements on chalcogenide films and glasses, this method's mean error, and its root-mean-square error in a change, were: density 3% low and 4% (32 cases, and 1 with no value); Young's modulus 14% low and 20% (32 cases); index 7% high and 11% (18 cases); dielectric constant κ 4% high and 24% (8 cases, and 2 with no value); Tauc gap 22% low and 29% (27 cases). Over amorphous materials of all sorts, they were 1% high and 2% for 50 bond lengths, and 1% high and 13% for 53 coordination numbers. Between like materials the Tauc gap did no better than predicting no change. There were too few cases to judge dielectric constant κ. No formation energy or thermal conductivity was compared.", "properties": {"density": {"bar": "met", "least_change_taken_as_resolved": "10%"}, "Young's modulus": {"bar": "missed, with an error in a change of 20%, against a bar of 13% and 44% for predicting no change", "least_change_taken_as_resolved": "22%"}, "refractive index": {"bar": "missed, with an error in a change of 11%, against a bar of 3.5% and 22% for predicting no change", "least_change_taken_as_resolved": "13%"}, "mean bond length": {"bar": "missed, with an error in a change of 2.7% among films, against a bar of 2% and 22% for predicting no change", "least_change_taken_as_resolved": "4%"}, "mean coordination number": {"bar": "missed, with an error in a change of 13% (15% among films), against a bar of 10% and 69% for predicting no change", "least_change_taken_as_resolved": "17%"}}, "failed": {"Tauc gap, between like materials": "an error in a change of 29%, against a bar of 9% and 24% for predicting no change"}}, "atoms_in_the_cell": {"As": 27, "Sb": 23, "Se": 25, "Te": 24}, "density_g_per_cm3": 5.265, "youngs_modulus_gpa": 17.927, "mean_coordination": 2.586, "mean_bond_length_angstrom": 2.659, "formation_energy_ev_per_atom": -0.013, "bulk_modulus_gpa": 15.293, "shear_modulus_gpa": 6.871, "failures": [], "structure_from_the_learned_potential": {"cubic_cell_side_angstrom": 14.513, "positions_angstrom": {"As": [[3.486, 6.314, 2.312], [12.838, 6.72, 14.264], [1.706, 7.696, 11.473], [12.764, 8.603, 12.599], [13.558, 5.196, 12.28], [14.219, 13.558, 13.442], [5.709, 3.328, 12.354], [1.41, 5.725, 12.946], [7.502, 4.731, 11.329], [0.672, 7.122, 0.356], [13.684, 13.461, 1.373], [11.722, 13.821, 13.375], [11.591, 10.839, 2.771], [3.85, 0.321, 6.24], [13.373, 11.017, 1.038], [1.73, 9.105, 4.484], [7.05, 6.209, 13.311], [1.384, 5.328, 5.727], [6.082, 1.377, 5.865], [9.607, 3.79, 12.258], [14.171, 1.447, 12.723], [13.322, 7.088, 10.709], [1.224, 5.375, 1.994], [10.028, 7.973, 4.951], [0.615, 11.221, 11.008], [11.552, 11.388, 13.812], [0.599, 9.437, 12.817]], "Sb": [[2.672, 13.827, 13.749], [9.893, 11.515, 11.281], [1.539, 12.96, 2.666], [4.837, 1.039, 1.796], [3.828, 6.414, 4.972], [0.426, 1.978, 6.882], [0.103, 12.492, 6.805], [11.132, 4.584, 3.009], [6.974, 12.237, 1.745], [11.654, 12.85, 6.833], [3.536, 9.881, 8.411], [10.353, 1.523, 5.266], [10.206, 8.94, 8.514], [5.309, 6.88, 10.249], [6.029, 2.961, 8.015], [8.711, 14.405, 8.904], [2.981, 0.007, 9.789], [11.804, 4.065, 8.658], [7.77, 4.977, 5.277], [8.618, 8.505, 1.37], [6.489, 10.953, 12.444], [5.869, 9.074, 4.289], [10.192, 1.252, 0.955]], "Se": [[8.22, 12.764, 13.052], [0.076, 10.726, 3.906], [7.158, 7.063, 3.003], [5.994, 10.185, 0.45], [0.955, 9.984, 8.93], [2.494, 11.606, 0.662], [5.633, 4.552, 14.437], [11.316, 13.808, 11.05], [5.161, 4.204, 5.043], [7.877, 10.796, 3.748], [0.474, 14.492, 5.189], [10.603, 2.545, 10.429], [11.673, 3.246, 0.191], [10.736, 5.718, 5.432], [12.471, 2.762, 4.209], [4.329, 13.156, 7.871], [11.829, 0.92, 7.435], [3.01, 2.052, 7.805], [1.597, 3.203, 4.739], [5.253, 14.357, 14.025], [8.156, 11.903, 9.323], [2.241, 1.013, 1.631], [9.976, 11.537, 1.097], [8.537, 3.516, 7.4], [11.66, 9.056, 6.332]], "Te": [[12.183, 10.526, 9.59], [14.325, 6.422, 3.912], [3.112, 8.887, 2.215], [8.49, 1.61, 13.241], [0.185, 14.223, 9.158], [8.226, 8.881, 11.601], [8.698, 3.048, 2.781], [11.222, 13.578, 4.123], [9.439, 6.176, 14.45], [7.754, 13.963, 6.265], [4.905, 13.229, 3.423], [14.437, 4.107, 9.476], [3.372, 10.828, 5.73], [6.998, 9.261, 6.935], [3.93, 4.462, 10.695], [11.314, 8.152, 2.571], [6.399, 1.046, 10.077], [14.099, 2.522, 0.61], [7.587, 6.635, 7.613], [4.071, 8.21, 12.484], [10.832, 6.471, 10.076], [2.147, 1.939, 12.184], [3.141, 11.98, 11.455], [3.299, 7.081, 8.25]]}}, "structure_relaxed_by_dft": {"cubic_cell_side_angstrom": 14.596, "positions_angstrom": {"As": [[3.453, 6.496, 2.215], [12.905, 6.941, 14.437], [1.818, 7.795, 11.475], [12.948, 8.719, 12.673], [13.75, 5.281, 12.232], [14.375, 13.546, 13.558], [5.707, 3.37, 12.383], [1.492, 5.827, 12.938], [7.479, 4.908, 11.539], [0.678, 7.148, 0.308], [13.825, 13.523, 1.399], [11.867, 13.785, 13.421], [11.809, 10.847, 2.789], [3.827, 0.354, 6.228], [13.551, 11.07, 1.031], [1.544, 9.157, 4.821], [6.994, 6.259, 13.631], [1.44, 5.278, 5.64], [6.087, 1.365, 5.874], [9.595, 3.861, 12.386], [14.238, 1.368, 12.829], [13.419, 7.219, 10.743], [1.253, 5.348, 1.922], [10.189, 8.001, 4.91], [0.628, 11.347, 11.094], [11.652, 11.362, 13.948], [0.723, 9.525, 12.876]], "Sb": [[2.714, 13.963, 13.8], [9.933, 11.514, 11.37], [1.639, 13.072, 2.663], [4.868, 1.02, 1.826], [3.824, 6.448, 4.881], [0.415, 2.054, 6.751], [0.146, 12.619, 6.856], [11.281, 4.536, 3.028], [7.072, 12.323, 1.724], [11.735, 12.87, 6.885], [3.641, 9.999, 8.451], [10.392, 1.442, 5.314], [10.294, 8.904, 8.488], [5.424, 6.955, 10.13], [6.076, 2.946, 8.045], [8.738, 14.382, 8.952], [2.942, 0.154, 9.788], [11.748, 4.192, 8.86], [7.767, 4.977, 5.219], [8.713, 8.616, 1.416], [6.509, 10.971, 12.609], [5.95, 9.225, 4.228], [10.263, 1.269, 0.884]], "Se": [[8.287, 12.773, 13.168], [14.575, 10.842, 4.159], [7.233, 7.184, 3.062], [6.089, 10.197, 0.552], [1.037, 10.162, 8.994], [2.608, 11.763, 0.62], [5.619, 4.446, 14.554], [11.378, 13.793, 11.107], [5.15, 4.228, 5.072], [7.988, 10.873, 3.732], [0.333, 0.034, 5.173], [10.455, 2.621, 10.497], [11.76, 3.251, 0.096], [10.727, 5.694, 5.382], [12.528, 2.703, 4.326], [4.256, 13.304, 7.928], [11.815, 0.828, 7.521], [2.99, 2.13, 7.715], [1.654, 3.163, 4.602], [5.321, 14.41, 14.144], [8.162, 11.897, 9.443], [2.265, 0.977, 1.64], [10.115, 11.63, 1.172], [8.571, 3.558, 7.359], [11.829, 8.952, 6.368]], "Te": [[12.258, 10.451, 9.636], [14.432, 6.381, 3.848], [2.661, 8.97, 2.422], [8.557, 1.615, 13.259], [0.162, 14.436, 9.181], [8.213, 8.868, 11.789], [8.837, 3.009, 2.802], [11.19, 13.543, 4.162], [9.413, 6.146, 0.104], [7.67, 13.967, 6.333], [4.986, 13.271, 3.444], [14.341, 3.964, 9.92], [3.334, 10.876, 5.784], [6.987, 9.342, 6.901], [4.004, 4.551, 10.686], [11.52, 8.18, 2.468], [6.511, 1.079, 10.135], [14.137, 2.449, 0.612], [7.618, 6.702, 7.536], [4.22, 8.249, 12.433], [10.903, 6.541, 10.322], [2.084, 2.074, 12.278], [3.145, 12.158, 11.459], [3.318, 7.208, 8.216]]}}, "run_times": ["melt and quench on a learned NEP in LAMMPS, and an anneal on PET-MAD-S 1.6, 6 runs (99 to 101 atoms): 773 to 1,416 s each on 4 vCPUs (AMD EPYC, Intel Xeon).", "r²SCAN+rVV10 relaxation in VASP, 6 runs (99 to 101 atoms): 360 to 1,486 s each on 16 vCPUs (AMD EPYC, Intel Xeon).", "r²SCAN response to a field in VASP, 4 runs (99 to 101 atoms): 2,487 to 5,585 s each on 16 vCPUs (AMD EPYC, Intel Xeon).", "r²SCAN+rVV10 force constants in VASP, 3 runs (99 to 101 atoms): 615 to 731 s each on 16 vCPUs (AMD EPYC, Intel Xeon).", "r²SCAN+rVV10 elastic constants in VASP, 6 runs (99 to 101 atoms): 670 to 1,680 s each on 16 vCPUs (AMD EPYC, Intel Xeon).", "HSE06 levels in VASP, 4 runs (99 to 101 atoms): 165 to 260 s each on 16 vCPUs (AMD EPYC, Intel Xeon).", "r²SCAN optical spectrum in VASP, 4 runs (99 to 101 atoms): 418 to 687 s each on 16 vCPUs (AMD EPYC, Intel Xeon)."]}